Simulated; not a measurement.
{"formula": "YInV2O8", "space_group": "I-4m2", "property": "relaxed structure and formation energy", "method": {"name": "r²SCAN", "program": "dft", "known_error": "On oxides and halides in our tests, it missed measured formation enthalpies by 0.07 eV per atom and volumes by 1% on average. Its competing phases and elements may have used any of our builds. Put on one zero, their energies agreed within 0.13 meV per atom in nine of ten, but about one magnetic run in fifty ended in another state."}, "notes": ["A learned potential took the relaxation's first steps, and DFT finished it. No distortion of lower symmetry was looked for, except any that an order of spins or orbitals brings, so the crystal may be unstable against one.", "The hull is built from a list of measured and predicted phases of these elements, in the same method. Most of those were relaxed by a learned potential and then loosely by DFT, which in a few left the potential's cell as it was.", "In our tests the cohesive energies of 22 transition metals missed by 0.4 eV per atom on average, and a compound carries its elements' errors in proportion.", "A label such as V1 counts that element's sites, in the structure's order.", "Our list of phases has no other structure of this formula, so none was compared.", "In our tests on thirteen oxides of pentavalent V, the gap in r²SCAN was from 13% narrower than the measured one to 30% wider, and more often wider."], "caution": "Some of these results are doubtful; see the notes after them.", "values": {"formation_energy_eV_per_atom": -2.742, "energy_above_hull_meV_per_atom": 46, "cohesive_energy_eV_per_atom": 5.96, "band_gap_eV": 3.07, "gap_is_direct": true, "least_direct_gap_eV": 3.07, "density_g_per_cm3": 4.7, "volume_Å3_per_atom": 12.77, "magnetic_order": "none", "dimensions_of_bonding": 3, "is_polar": false, "nearest_neighbours_Å": {"V–O": 1.7, "In–O": 2.22, "Y–O": 2.24}, "neighbours": {"Y": "8 O (4 at 2.24 and 4 at 2.45 Å) [distorted YO₈ triangular dodecahedron]", "In": "8 O (4 at 2.22 and 4 at 2.43 Å) [distorted InO₈ triangular dodecahedron]", "V1": "4 O at 1.71 Å [VO₄ tetrahedron, angles 102 to 113°]", "V2": "4 O at 1.70 Å [VO₄ tetrahedron, angles 100 to 114°]", "O1": "1 V at 1.71 Å, 1 In at 2.22 Å and 1 Y at 2.45 Å", "O2": "1 V at 1.70 Å, 1 Y at 2.24 Å and 1 In at 2.43 Å"}, "shortest_distances_of_other_pairs_Å": {"Y–V": 3.14, "In–V": 3.14, "Y–In": 3.83, "V–V": 3.83}, "lowest_mixture_of_other_formulas": [{"formula": "InVO4", "space_group": "Cmcm", "share_of_atoms": 0.5, "formation_energy_eV_per_atom": -2.281, "structure_is_from": "the Materials Project"}, {"formula": "YVO4", "space_group": "I4_1/amd", "share_of_atoms": 0.5, "formation_energy_eV_per_atom": -3.294, "structure_is_from": "the Materials Project"}], "energy_above_that_mixture_meV_per_atom": 46}, "structure": {"cell": {"a": 6.983, "c": 6.282}, "sites": [["Y", "2a", 0, 0, 0], ["In", "2c", 0, 0.5, 0.25], ["V", "2b", 0, 0, 0.5], ["V", "2d", 0, 0.5, 0.75], ["O", "8i", 0.1905, 0, 0.6718], ["O", "8i", 0.3134, 0, 0.0758]], "relaxed_in": "r²SCAN", "before_relaxation": {"source": "a calculated one from the Alexandria database", "space_group": "I-4m2", "cell": {"a": 7.089, "c": 6.376}, "sites": [["Y", "2a", 0, 0, 0], ["In", "2c", 0, 0.5, 0.25], ["V", "2b", 0, 0, 0.5], ["V", "2d", 0, 0.5, 0.75], ["O", "8i", 0.1904, 0, 0.674], ["O", "8i", 0.3124, 0, 0.0751]]}}, "notes_on_the_results": {"notes": ["In a separate calculation of its elastic constants at 0 K, a strain lowered the structure's energy, so it came out mechanically unstable. These values are for it undistorted.", "Through its 8 O, Y shares edges with 4 In and 2 V, and corners with 4 V. Through its 8 O, In shares edges with 4 Y and 2 V, and corners with 4 V. Through its 4 O, V1 shares edges with 2 Y, and corners with 4 In. Through its 4 O, V2 shares edges with 2 In, and corners with 4 Y.", "The formation energy is relative to hcp Y (ferromagnetic in r²SCAN, unlike the real metal; the moments lower that metal by about 40 meV per Y atom), tetragonal In, bcc V and O₂ molecules.", "No moments survive from a start with parallel spins.", "The band gap is direct, at Γ."]}, "run_times": {"relaxation_and_ground_state": ["The learned potential PET-OMat, first guess at the structure, which DFT may not use (12 atoms): 13 s on 4 vCPUs (AMD EPYC).", "r²SCAN single point, 2 runs (12 atoms): 13 s (4×4×4 k-mesh, spin-polarised) and 14 s (256 k-points) on 4 vCPUs (AMD EPYC).", "r²SCAN relaxation (12 atoms, 4×4×4 k-mesh, 6 steps): 13 s on 4 vCPUs (AMD EPYC).", "r²SCAN single point with band energies, 2 runs (12 atoms, 4×4×4 k-mesh): 9 s (bands at 3 k-points) and 15 s (bands at 60 k-points) on 4 vCPUs (AMD EPYC).", "Together these used 5.1 vCPU-minutes."]}}